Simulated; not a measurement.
{"material": "amorphous Si₅₃Ba₃₈Y₉ oxide", "family": "silicate glasses and oxynitrides", "design": {"base": "Si", "second": "Y", "second_percent": 9, "third": "Ba", "third_percent": 38, "fourth": null, "fourth_percent": 0, "nitrogen": 0}, "nominal_atomic_percent": {"Ba": 14.76, "O": 61.17, "Si": 20.58, "Y": 3.5}, "method": "One cell of this glass, which learned potentials quenched from the melt and DFT then relaxed. One cell's values scatter about the glass's. Springs kept the hot anions from pairing. So fast a quench leaves more disorder than a real glass has, and the composition may really crystallise or unmix. VASP then calculated the cells in r²SCAN+rVV10 at one k-point, without spin. A cell counts as relaxed if no force is over 0.15 eV/Å. A learned potential proposes how the ions follow a strain or a field, and directions in which it slides are pinned. That can leave one cell's modulus a fifth too high. The moduli are Voigt's averages, an upper bound. Neighbours are counted within 1.32 times the cation's usual distance to its three nearest anions, and their means are over the cations. The mean bond length averages each kind of bond's median. The formation energy is from the elements' crystals and molecules, whose runs had their own cutoff and k-meshes, with no correction. The electrons' responses are plain r²SCAN's. The spectrum is of independent electrons on a finer mesh, with the empty bands raised by HSE06's shift. Tauc's line is fitted where α is 30,000 to 200,000 per cm, and no gap is given where it ends well below the cells' lowest transitions. The index is at 633 nm, from ε∞ in a finite field, with that spectrum's dispersion.", "check_against_measurements": {"summary": "Against measurements on dense films and bulk glasses of oxides and oxynitrides, this method's mean error, and its root-mean-square error in a change, were: density 1% low and 5% (45 cases); Young's modulus 18% low and 21% (29 cases); index 1% high and 3% (34 cases); dielectric constant κ 3% low and 37% (76 cases); Tauc gap 13% low and 23% (31 cases, and 1 with no value). Over amorphous materials of all sorts, they were 1% high and 2% for 50 bond lengths, and 1% high and 13% for 53 coordination numbers. No formation energy or thermal conductivity was compared.", "properties": {"density": {"bar": "met", "least_change_taken_as_resolved": "12%"}, "Young's modulus": {"bar": "missed, with an error in a change of 21% (23% among films), against a bar of 11% and 64% for predicting no change", "least_change_taken_as_resolved": "26%"}, "refractive index": {"bar": "missed, with an error in a change of 4.1% among films, against a bar of 3.5% and 19% for predicting no change", "least_change_taken_as_resolved": "7%"}, "dielectric constant κ": {"bar": "missed, with an error in a change of 37% (45% among films), against a bar of 15% and 90% for predicting no change", "least_change_taken_as_resolved": "57%"}, "Tauc gap": {"bar": "missed, with an error in a change of 23%, against a bar of 9% and 39% for predicting no change", "least_change_taken_as_resolved": "26%"}, "mean bond length": {"bar": "missed, with an error in a change of 2.7% among films, against a bar of 2% and 22% for predicting no change", "least_change_taken_as_resolved": "4%"}, "mean coordination number": {"bar": "missed, with an error in a change of 13% (15% among films), against a bar of 10% and 69% for predicting no change", "least_change_taken_as_resolved": "17%"}}}, "atoms_in_the_cell": {"Ba": 15, "O": 61, "Si": 20, "Y": 4}, "density_g_per_cm3": 4.063, "mean_coordination": 5.538, "mean_bond_length_angstrom": 2.292, "formation_energy_ev_per_atom": -3.259, "static_dielectric_constant": 10.685, "refractive_index": 1.673, "tauc_gap_ev": 6.044, "electronic_dielectric_constant": 2.75, "hse06_gap_between_levels_at_gamma_ev": 5.468, "failures": ["It gave no elastic constants. They came out unstable, which this method's noise can cause."], "structure_from_the_learned_potential": {"cubic_cell_side_angstrom": 11.78, "positions_angstrom": {"Ba": [[8.821, 8.391, 8.334], [0.021, 3.556, 9.244], [0.36, 11.306, 8.725], [4.713, 9.944, 2.616], [3.157, 0.566, 0.243], [4.05, 1.745, 8.713], [3.418, 3.728, 5.105], [8.213, 11.675, 1.491], [3.428, 5.191, 1.036], [11.171, 2.501, 3.077], [10.516, 6.482, 0.346], [4.36, 6.583, 8.221], [0.212, 9.785, 1.998], [6.831, 7.215, 0.174], [7.429, 4.554, 3.169]], "O": [[6.492, 0.227, 3.593], [8.618, 6.436, 10.127], [2.637, 9.787, 0.577], [1.64, 7.327, 8.38], [8.816, 4.764, 0.775], [1.648, 7.654, 11.109], [6.173, 10.187, 0.517], [4.663, 9.595, 7.813], [1.807, 9.793, 4.064], [5.519, 0.164, 6.793], [4.139, 7.541, 0.467], [8.804, 6.906, 2.776], [8.778, 0.983, 7.36], [9.05, 5.171, 5.121], [5.167, 11.038, 10.01], [6.48, 9.672, 5.884], [10.413, 2.732, 0.037], [6.827, 5.001, 8.822], [8.93, 9.019, 1.17], [4.005, 0.812, 2.692], [0.423, 7.237, 2.913], [11.053, 0.317, 1.013], [4.858, 2.353, 11.196], [3.944, 10.322, 5.414], [11.366, 8.994, 7.97], [5.579, 2.419, 4.388], [4.859, 4.028, 7.375], [0.75, 5.014, 1.307], [1.756, 11.667, 6.126], [8.589, 8.055, 5.76], [6.529, 2.325, 8.498], [7.618, 2.549, 11.557], [6.882, 8.967, 9.997], [5.021, 5.292, 3.615], [2.818, 11.171, 9.115], [9.085, 3.7, 9.521], [10.085, 3.284, 6.782], [7.691, 11.486, 10.547], [5.924, 4.525, 0.601], [7.414, 9.019, 3.488], [10.374, 0.81, 10.132], [1.284, 2.158, 4.785], [11.751, 5.97, 9.925], [2.641, 5.471, 9.905], [11.309, 1.007, 6.506], [6.205, 7.194, 5.046], [1.692, 2.15, 7.471], [4.02, 7.764, 3.58], [7.457, 3.708, 6.551], [3.733, 6.418, 5.712], [9.179, 1.625, 4.905], [10.102, 9.031, 3.559], [11.207, 4.995, 3.637], [6.053, 2.157, 1.777], [1.915, 9.084, 6.546], [3.692, 8.788, 10.02], [9.092, 5.551, 7.716], [0.92, 1.54, 11.017], [8.836, 2.458, 2.078], [0.267, 7.211, 6.019], [2.095, 5.417, 3.569]], "Si": [[0.727, 8.134, 7.276], [6.038, 2.954, 0.319], [8.937, 3.195, 0.655], [0.67, 5.579, 2.798], [7.23, 8.462, 5.046], [4.779, 6.63, 4.447], [11.172, 1.266, 11.491], [9.837, 1.691, 6.368], [5.17, 10.423, 6.493], [6.365, 3.767, 7.824], [8.953, 4.459, 6.505], [4.037, 10.159, 9.23], [2.308, 10.299, 5.496], [1.116, 1.418, 6.162], [5.439, 1.399, 3.104], [1.453, 6.551, 9.86], [6.538, 10.365, 10.73], [8.834, 8.529, 2.691], [8.458, 5.141, 9.218], [3.051, 8.467, 11.526]], "Y": [[7.033, 1.225, 5.582], [8.311, 1.516, 9.525], [10.288, 6.899, 4.544], [2.045, 7.477, 4.521]]}}, "structure_relaxed_by_dft": {"cubic_cell_side_angstrom": 11.734, "positions_angstrom": {"Ba": [[8.783, 8.405, 8.346], [11.734, 3.535, 9.123], [0.36, 11.261, 8.632], [4.668, 9.91, 2.609], [3.105, 0.575, 0.245], [3.981, 1.779, 8.683], [3.417, 3.722, 5.097], [8.175, 11.625, 1.484], [3.377, 5.103, 0.954], [11.147, 2.475, 2.996], [10.494, 6.456, 0.347], [4.387, 6.593, 8.215], [0.207, 9.744, 1.964], [6.797, 7.129, 0.235], [7.424, 4.49, 3.177]], "O": [[6.43, 0.2, 3.564], [8.606, 6.429, 10.115], [2.621, 9.747, 0.592], [1.662, 7.265, 8.356], [8.77, 4.749, 0.754], [1.601, 7.621, 11.091], [6.161, 10.145, 0.546], [4.663, 9.564, 7.795], [1.795, 9.736, 4.047], [5.437, 0.22, 6.792], [4.103, 7.479, 0.471], [8.759, 6.878, 2.762], [8.746, 0.95, 7.311], [9.001, 5.178, 5.109], [5.126, 10.99, 10.016], [6.518, 9.757, 5.875], [10.365, 2.714, 11.722], [6.802, 5.004, 8.809], [8.944, 8.997, 1.156], [3.938, 0.855, 2.701], [0.42, 7.173, 2.864], [11.103, 0.336, 0.985], [4.786, 2.367, 11.153], [3.944, 10.26, 5.391], [11.325, 8.923, 7.984], [5.585, 2.421, 4.362], [4.827, 4.034, 7.361], [0.708, 4.888, 1.31], [1.774, 11.637, 6.087], [8.583, 8.062, 5.769], [6.483, 2.324, 8.509], [7.563, 2.531, 11.484], [6.789, 8.874, 9.975], [5.071, 5.292, 3.666], [2.796, 11.145, 9.07], [9.042, 3.681, 9.493], [10.035, 3.262, 6.742], [7.677, 11.386, 10.479], [5.899, 4.512, 0.608], [7.397, 8.999, 3.483], [10.349, 0.766, 10.068], [1.294, 2.145, 4.691], [11.709, 5.915, 9.884], [2.67, 5.457, 9.923], [11.271, 1.0, 6.43], [6.156, 7.261, 5.138], [1.682, 2.195, 7.381], [4.019, 7.736, 3.574], [7.422, 3.703, 6.552], [3.698, 6.406, 5.713], [9.12, 1.622, 4.847], [10.078, 8.996, 3.56], [11.174, 4.953, 3.667], [6.024, 2.12, 1.749], [1.904, 9.068, 6.555], [3.635, 8.751, 9.981], [9.076, 5.541, 7.703], [0.942, 1.598, 10.894], [8.8, 2.431, 2.035], [0.29, 7.161, 6.001], [2.114, 5.372, 3.52]], "Si": [[0.741, 8.081, 7.266], [5.997, 2.94, 0.306], [8.895, 3.18, 0.612], [0.667, 5.513, 2.786], [7.224, 8.492, 5.062], [4.781, 6.631, 4.481], [11.163, 1.273, 11.399], [9.792, 1.673, 6.308], [5.15, 10.416, 6.484], [6.33, 3.76, 7.819], [8.912, 4.453, 6.489], [4.008, 10.123, 9.205], [2.306, 10.251, 5.478], [1.12, 1.427, 6.083], [5.398, 1.399, 3.087], [1.455, 6.509, 9.838], [6.499, 10.291, 10.702], [8.814, 8.501, 2.679], [8.435, 5.136, 9.202], [3.02, 8.42, 11.494]], "Y": [[6.994, 1.175, 5.543], [8.274, 1.48, 9.471], [10.261, 6.874, 4.536], [2.042, 7.427, 4.478]]}}, "run_times": ["melt and quench on the learned potential PET-MAD-S 1.6 (with VASP's single points, to correct its pressure), 6 runs (98 to 103 atoms): 4,387 to 6,146 s each on 4 vCPUs (AMD EPYC, Intel Xeon).", "r²SCAN+rVV10 relaxation in VASP, 6 runs (98 to 103 atoms): 781 to 2,326 s each on 16 vCPUs (AMD EPYC, Intel Xeon).", "r²SCAN response to a field in VASP, 4 runs (98 to 103 atoms): 1,002 to 2,600 s each on 16 vCPUs (AMD EPYC, Intel Xeon).", "r²SCAN+rVV10 force constants in VASP, 4 runs (98 to 103 atoms): 549 to 918 s each on 16 vCPUs (AMD EPYC).", "r²SCAN+rVV10 elastic constants in VASP, 5 runs (98 to 103 atoms): 1,141 to 1,576 s each on 16 vCPUs (AMD EPYC).", "HSE06 levels in VASP, 4 runs (98 to 103 atoms): 192 to 319 s each on 16 vCPUs (AMD EPYC, Intel Xeon).", "r²SCAN optical spectrum in VASP, 4 runs (98 to 103 atoms): 652 to 1,173 s each on 16 vCPUs (AMD EPYC).", "r²SCAN+rVV10 elastic constants in VASP, with no result: 1,706 s on 16 vCPUs (AMD EPYC)."]}